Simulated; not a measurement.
{"formula": "Ba2GaO3F", "space_group": "P4/nmm", "property": "elastic stiffness", "method": {"name": "r²SCAN, from the stresses under strains of about 1% with the atoms relaxed, at 0 K", "program": "dft", "known_error": "In our tests of r²SCAN on semiconductors and insulators without moments, the bulk modulus was typically 6% from the measured one (167 crystals), and the shear modulus 4%, mostly too high (57)."}, "notes": ["The constants are the independent ones, in Voigt's notation, with x along a and y in the plane of a and b.", "The first three moduli are a polycrystal's, as Hill's means of Reuss's and Voigt's bounds, and they give the sound speeds and the Debye temperature. The hydrostatic bulk modulus is a single crystal's, in the limit of zero pressure. The minimum conductivity is Cahill's estimate of what vibrations alone would carry in the same solid fully disordered, at high temperature, and isn't the crystal's.", "An elastically stable crystal can still have unstable vibrations.", "The remaining notes are on the crystal's structure and ground state.", "The gap in r²SCAN is typically 20 to 30% too narrow, by our tests."], "structure": {"origin_choice": 2, "cell": {"a": 3.933, "c": 14.173}, "sites": [["Ba", "2c", 0.25, 0.25, 0.1031], ["Ba", "2c", 0.25, 0.25, 0.3775], ["Ga", "2c", 0.25, 0.25, 0.7762], ["O", "2c", 0.25, 0.25, 0.9095], ["O", "4f", 0.75, 0.25, 0.2497], ["F", "2c", 0.25, 0.25, 0.5725]], "relaxed_in": "r²SCAN", "starting_structure": "a calculated one from the Open Quantum Materials Database"}, "values": {"bulk_modulus_GPa": 95.0, "shear_modulus_GPa": 44.1, "young_modulus_GPa": 115, "poisson_ratio": 0.3, "elastically_stable": true, "elastic_constants_GPa": {"C11": 157, "C12": 99.1, "C13": 55.0, "C33": 136, "C44": 34.6, "C66": 88.9}, "density_g_per_cm3": 6.23, "hydrostatic_bulk_modulus_GPa": 93.4, "bulk_modulus_bounds_GPa": [93.4, 96.5], "shear_modulus_bounds_GPa": [40.5, 47.7], "universal_anisotropy_index": 0.93, "bulk_over_shear_modulus": 2.15, "young_moduli_along_x_y_z_GPa": [91.2, 91.2, 112], "linear_compressibilities_along_x_y_z_per_TPa": [2.81, 2.81, 5.08], "longitudinal_sound_speed_km_per_s": 4.97, "transverse_sound_speed_km_per_s": 2.66, "mean_sound_speed_km_per_s": 2.97, "debye_temperature_K": 354, "minimum_lattice_thermal_conductivity_W_per_m_K": 0.91}, "ground_state": {"method": "r²SCAN", "program": "dft", "energy_above_hull_meV_per_atom": 42, "magnetic_order": "none"}, "run_times": {"this_property": ["r²SCAN relaxation in a fixed cell for the elastic constants, 4 runs (14 atoms, 98 k-points): from 9 s to 24 s (both of those: 5 steps) on 16 vCPUs, summing to 56 s.", "r²SCAN relaxation in a fixed cell for the elastic constants (14 atoms, 98 k-points, 1 step): 20 s on 4 vCPUs (Intel Xeon).", "Together these used 16 vCPU-minutes."]}}